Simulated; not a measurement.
{"formula": "NaLi2AuO2", "space_group": "Pnnm", "property": "refractive index and optical absorption", "method": {"name": "r²SCAN with spin–orbit coupling, by independent particles, with the shift that would give HSE06's gap without the coupling, and without excitons, local fields or phonons", "program": "dft", "known_error": "In our tests it missed 15 measured gaps of compounds of Tl, Pb or Bi by 0.4 eV on average, mostly too low, and eight refractive indices were 4% too high."}, "notes": ["Each transition is smeared by 0.1 eV, which limits how well an onset is placed.", "The onsets share the error of HSE06's gap. In our tests on 150 semiconductors to which it gave 1 to 4 eV, HSE06 missed the measured gap by 0.3 eV on average, and was up to about 1 eV too narrow in ionic ones.", "The remaining notes are on the crystal's structure and ground state.", "In our tests on compounds of Rh, Ir, Pd, Pt or Au with oxygen or a halogen, the gap in r²SCAN was typically 30 to 50% narrower than HSE06's, which may itself be too wide.", "With spin–orbit coupling a gap in r²SCAN is usually too narrow, so it needn't be nearer the real one than the gap without."], "values": {"refractive_index_at_long_wavelengths": 2.09, "electronic_permittivity": 4.36, "refractive_index_at_589_nm": 2.18, "refractive_index_at_589_nm_by_polarisation": {"along a": 2.08, "along b": 2.14, "along c": 2.32}, "birefringence_at_long_wavelengths": 0.161, "birefringence_at_589_nm": 0.237, "abbe_number": 15, "onset_of_direct_absorption_at_1_per_μm_eV": 3.85, "onset_above_band_gap_eV": 0.36, "onset_of_direct_absorption_at_10_per_μm_eV": 4.02, "direct_absorption_at_589_nm_per_μm": 0, "efficiency_of_an_ideal_solar_cell_0.5_μm_thick_by_direct_absorption_percent": 0.2}, "structure": {"cell": {"a": 4.886, "b": 9.166, "c": 3.275}, "sites": [["Na", "2a", 0, 0, 0], ["Li", "4g", 0.3743, 0.2364, 0], ["Au", "2c", 0, 0.5, 0], ["O", "4g", 0.2866, 0.6592, 0]], "relaxed_in": "r²SCAN", "starting_structure": "a calculated one, made by putting other elements into a structure from the Materials Project or the Crystallography Open Database and relaxing it with the learned potential PET-OMat"}, "ground_state": {"method": "r²SCAN", "program": "dft", "energy_above_hull_meV_per_atom": 15, "magnetic_order": "none"}, "notes_on_the_results": {"notes": ["Every transition is moved up by 1.02 eV, which without the coupling would make the least direct gap 3.86 eV, as in HSE06. The coupling narrows r²SCAN's least direct gap by 0.10 eV, to 2.75 eV, which the shift makes 3.77 eV. It narrows r²SCAN's band gap by 0.11 eV, and the same change turns the 3.60 eV in HSE06 into 3.49 eV.", "Some polarisation reaches 1 per μm at 3.83 eV, and at 3.93 eV all of them do, a spread of 0.10 eV. By axis, it is first reached at 3.89 eV along a, 3.93 eV along b and 3.83 eV along c.", "Up to 11 eV, the mean ε₂, smoothed by 0.1 eV, has peaks of 6.1 at 4.3 eV, 4.6 at 5.1 eV, 5.6 at 6.6 eV and 3.5 at 8.6 eV.", "Without the coupling, by the same functional and shift, absorption would reach 1 per μm at 4.16 eV, which is 0.56 eV above its band gap of 3.60 eV; the spread between polarisations would be 0.11 eV; the index at 589 nm would be 2.15; the Abbe number would be 16.7; a film's efficiency would be 0.0%.", "HSE06's own gap with the coupling is 3.36 eV, where this spectrum takes 3.49."]}, "run_times": {"this_property": ["r²SCAN single point (12 atoms, 64 k-points): 9 s on 4 vCPUs (Intel Xeon).", "HSE06 single point with band energies (12 atoms, 64 k-points, bands at 2 k-points): 14 s on 16 vCPUs (Intel Xeon).", "r²SCAN+SOC single point with band energies (12 atoms, 64 k-points, with a search for the band edges over many further k-points): 14 s on 16 vCPUs (Intel Xeon).", "r²SCAN+SOC single point with independent-particle optics (12 atoms, 120 k-points, 7,680-point k-mesh for the optics, 160 bands): 11 min on 16 vCPUs (Intel Xeon).", "r²SCAN single point with independent-particle optics (12 atoms, 120 k-points, 7,680-point k-mesh for the optics, 80 bands): 70 s on 16 vCPUs (Intel Xeon).", "r²SCAN single point with independent-particle optics (12 atoms, 126 k-points, 63-point k-mesh for the optics, 80 bands, k·p interpolation between the k-points): 50 s on 4 vCPUs (Intel Xeon).", "Together these used 3.3 vCPU-hours."]}}